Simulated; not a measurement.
{"formula": "Cs2KAgF6", "space_group": "Fm-3m", "property": "altermagnetism and spin splitting", "method": {"name": "r²SCAN", "program": "dft", "known_error": "Its classing of a given order agreed with a second analysis for all 137 antiferromagnets in our tests, so it is as sure as the calculated order and structure."}, "notes": ["In the calculated order, spins are opposed in half of the Ag–Ag pairs at 6.51 Å and in all at 9.21 Å. The real crystal's pattern can be another.", "The remaining notes are on the crystal's structure and ground state.", "r²SCAN can choose the wrong magnetic order, or give one to a crystal that really has none."], "caution": "The crystal's structure or ground state is in some doubt; see the notes after the results.", "values": {"is_altermagnet": false, "largest_spin_moment_within_a_sphere_μB": 0.96}, "structure": {"cell": {"a": 9.211}, "sites": [["Cs", "8c", 0.25, 0.25, 0.25], ["K", "4a", 0, 0, 0], ["Ag", "4b", 0.5, 0.5, 0.5], ["F", "24e", 0.2745, 0, 0]], "relaxed_in": "r²SCAN", "starting_structure": "a measured one from the Crystallography Open Database"}, "ground_state": {"method": "r²SCAN", "program": "dft", "energy_above_hull_meV_per_atom": 0, "magnetic_order": "antiferromagnetic"}, "notes_on_the_results": {"notes": ["It isn't an altermagnet, since a translation takes one spin's atoms to the other's, which makes the two spins' bands the same at every k-point. None of the orders that were searched is one.", "The remaining notes are on the crystal's structure and ground state.", "Without a U, the gap in r²SCAN of a compound with moments on an open d shell can be several times too narrow."]}}